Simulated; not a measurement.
{"formula": "Ba2Ag4Sb3As", "space_group": "P-4m2", "property": "optical response and colour of a metal", "method": {"name": "r²SCAN+rVV10", "program": "dft", "known_error": "In our tests on 21 metals, its reflectance near 633 nm missed the measured one by 4 percentage points in the median, but by 19 to 28 in copper, TiN and AuAl₂, and in an earlier test by 38 in VN."}, "notes": ["The spectrum is that of independent particles, without local fields or spin–orbit coupling. The free electrons' damping isn't calculated, but taken as 0.1 eV. The transitions between bands are smeared by 0.1 eV, and their lifetimes, which would smooth peaks and dips, are left out.", "A reflectance is a flat surface's at normal incidence, and the colour is that of its mirror reflection in daylight. They and ε are means over polarisations. The film is free-standing and has that mean ε, and the sunlight is AM1.5G. The sphere is far smaller than the wavelength, and a value for a range is a mean over photon energy. The dip is the lowest clear local minimum from 390 to 750 nm, and its place is only rough.", "r²SCAN+rVV10 puts the filled d bands of Ag too high, so any transitions from them begin too low, in a true metal by some tenths of an eV.", "The lowest plasmon is taken as the first energy at which ε₁ rises through zero with an ε₂ under 2, or under 5 if that zero is sharp. The strongest peak of energy loss can lie far higher. Over 8 eV ε₁ often grazes zero, so the plasmon can be many eV wide, and another zero could have counted. Its energy hasn't been tested against measurement."], "structure": {"cell": {"a": 4.792, "c": 11.281}, "sites": [["Ba", "2g", 0, 0.5, 0.2531], ["Ag", "1a", 0, 0, 0], ["Ag", "1b", 0.5, 0.5, 0], ["Ag", "2g", 0, 0.5, 0.6225], ["Sb", "1c", 0.5, 0.5, 0.5], ["Sb", "2g", 0, 0.5, 0.8652], ["As", "1d", 0, 0, 0.5]], "relaxed_in": "r²SCAN+rVV10", "starting_structure": "a calculated one from the Alexandria database"}, "values": {"unscreened_plasma_energy_of_free_electrons_eV": 3.92, "least_unscreened_plasma_energy_over_polarisations_eV": 1.99, "polarisation_of_plasmon_and_onset": "across c", "lowest_plasmon_eV": 11.38, "interband_onset_eV": null, "reflectance_percent": {"450 nm": 43, "550 nm": 36, "633 nm": 30, "650 nm": 28}, "permittivity_at_633_nm": {"ε1": 8.2, "ε2": 6.2}, "dip_in_reflectance": {"wavelength_nm": 660, "reflectance_percent": 28}, "interband_ε2": {"0.5 eV": 50, "0.75 eV": 26, "1 eV": 11, "1.25 eV": 6.6, "1.5 eV": 4.6, "2 eV": 7.0, "3 eV": 14, "5 eV": 6.8}, "colour_CIELAB": {"L*": 66, "a*": -1, "b*": -8, "C*": 8}, "sunlight_absorbed_by_an_opaque_piece_percent": 51, "daylight_through_a_10_nm_film_percent": 39, "width_of_hyperbolic_range_eV": 0.18, "absorption_of_a_small_sphere_in_water_um2_per_um3": {"400 to 700 nm": 13, "700 to 1350 nm": 13}, "mean_interband_ε2_from_800_to_2500_nm": 17}, "ground_state": {"method": "r²SCAN+rVV10", "program": "dft", "energy_above_hull_meV_per_atom": 23, "magnetic_order": "none"}, "notes_on_the_results": {"notes": ["The free electrons' plasma energy is 3.92 eV (4.6 across c and 2.0 along c). The plasmon is given for light polarised across c, where the crystal conducts best. That polarisation's ε₁ first rises through zero at 1.77 eV, but with an ε₂ of 4.7 that is too damped to count as a plasmon. With such a loss a zero counts only if its width is under a fifth of its energy, and this one's width is 0.45 eV. The lowest zero that is sharp, or has little loss, is the plasmon at 11.38 eV.", "Up to 8 eV, the mean ε₂ of the transitions between bands has a local peak of 14 at 2.9 eV. For light polarised across c, the ε₂ of the transitions between bands is already over 1 at 0.3 eV, the lowest energy that is looked at, so no onset is given. A clear window, in which it stays under 1 just above the plasmon, is looked for only where the plasmon lies under 5 eV.", "At 633 nm, by axis, ε is 3.8 + 5.2i across c and 17 + 8.2i along c. Depending on the polarisation, it reflects 24% across c and 40% along c, a contrast of 16 points.", "Between 0.5 and 5 eV, a small sphere of it in water absorbs with its most prominent peak at 1.63 eV, where its cross-section for each volume is 23 μm² per μm³ and ε is −2.7 + 5.3i for the polarisation that absorbs most. By 5 eV that cross-section has risen further, to 71. The sphere's plasmon needs ε₁ near −3.5 and a small ε₂.", "From 1.30 eV to 1.48 eV the crystal is hyperbolic: ε₁ is negative for one polarisation and positive for another, and in both larger in size than ε₂. The loss matters least at 1.35 eV, where ε is −9.9 + 7.5i across c and 4.9 + 3.6i along c. Its lower end is set by the positive ε₁, and just beyond it ε is 3.7 + 3.8i along c. Its upper end is set by the negative ε₁, and just beyond it ε is −5.9 + 6.0i across c."]}, "run_times": {"this_property": ["r²SCAN+rVV10 single point with independent-particle optics (10 atoms, 256 k-points, 128-point k-mesh for the optics, 162 bands, k·p interpolation between the k-points): 3.4 min on 4 vCPUs (Intel Xeon)."]}}